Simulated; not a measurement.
{"material": "amorphous Zr₀.₇Tb₀.₃O₁.₁₃N₀.₄₈ on GaN", "family": "amorphous insulators on GaN and silicon carbide", "design": {"channel": "GaN", "host": "Zr", "guest": "Tb", "share": 0.3, "nitrogen": 0.3}, "what": "one cell of amorphous Zr₀.₇Tb₀.₃O₁.₁₃N₀.₄₈", "formula": "Tb12Zr28N20O44", "method": "Quenched from the melt with the learned potential PET-MAD, which also gave the vibrations, and relaxed with its cell in r²SCAN (our DFT code). The gap with vibrations is from one snapshot, so its difference from the gap at rest is noisy. A gap is at Γ. It passes over one filled level for every 20 anions, and up to as many empty ones that are spread over fewer than ten atoms. The optical permittivity is from r²SCAN in VASP.", "check_against_measurements": {"summary": "Barriers for holes were compared with 18 photoemission values from three groups, mostly of simple oxides on GaN. A change of insulator within one group's values was 0.63 eV off, against 1.03 eV for predicting no change, but among the metal oxides alone it was hardly better than predicting no change. Barriers for electrons failed the same check (1.6 eV off, no better than no change), and oxynitrides, the interface's own dipole and the other properties are unchecked.", "properties": {"barrier for holes": {"bar": "missed, with an error in a change of 0.63 eV, where 0.5 was allowed and predicting no change gives 1.03", "least_change_taken_as_resolved": "0.65 eV"}}, "failed": {"barrier for electrons": "an error in a change of 1.63 eV, against a bar of 0.50 and 1.60 for predicting no change"}}, "known_limit": "Against 12 measured cases on GaN and SiC, ten of this method's conduction edges were within about 0.8 eV, as often high as low. MgO's was about 3 eV too low, and that of an oxide of Al and Ti 1.5 eV too high. So a change in the barrier for electrons between insulators was no better than predicting none. Where our DFT code holds a lanthanide's 4f shell in the core, it uses pslibrary's PAW files with an added f projector. That projector was set by agreement with VASP, so a repeat in VASP isn't wholly independent.", "caveats": ["The learned potential treated Tb as Y. DFT has Tb with its 4f shell in the core, so the edges leave out any 4f levels.", "By our own rule, a cell is partly crystallised if its cations' strongest Bragg peak is over half a perfect crystal's. Glassy ones have 0.15 to 0.4 of it, and some lie between.", "The hybrid's gaps of these glasses can miss those of real films by about 2 eV either way. Silica's is 9.9 eV against a measured 8.9 (Afanas'ev and Stesmans, 2000), and MgO's barriers on GaN are 2.3 eV for holes and 0.1 for electrons, against a measured 1.2 and 2.8 (Supardan and colleagues, 2019)."], "quench_ps": 13.8, "partly_crystallised": false, "density_g_cm3": 6.334, "optical_permittivity_zz": 5.311, "gap_ev": {"r2scan": 3.102, "hse06": 3.926, "dielectric_dependent_pbe0": 4.183, "dielectric_dependent_pbe0_with_vibrations": 3.999}, "cations": {"Tb": {"anions_around": 7.167, "median_bond_angstrom": 2.378}, "Zr": {"anions_around": 6.036, "median_bond_angstrom": 2.145}}, "largest_force_left_ev_angstrom": 0.028, "structure_from_learned_potential": {"lattice_angstrom": [[11.306, 0.0, 0.0], [0.0, 11.306, 0.0], [0.0, 0.0, 11.306]], "sites_fractional": [["Tb", 0.0403, 0.0699, 0.4087], ["Tb", 0.2673, 0.9639, 0.9459], ["O", 0.3584, 0.6031, 0.1262], ["Zr", 0.0403, 0.7805, 0.9443], ["O", 0.0147, 0.2018, 0.777], ["O", 0.8012, 0.3406, 0.2555], ["N", 0.8436, 0.7881, 0.9865], ["Zr", 0.2795, 0.6035, 0.9504], ["O", 0.1855, 0.1698, 0.5197], ["Zr", 0.2707, 0.1386, 0.1948], ["Tb", 0.7528, 0.0555, 0.5666], ["O", 0.0844, 0.5346, 0.3233], ["Zr", 0.529, 0.898, 0.4946], ["Zr", 0.7472, 0.6795, 0.1012], ["Tb", 0.2939, 0.0385, 0.6417], ["Zr", 0.9842, 0.4974, 0.0087], ["O", 0.3769, 0.1709, 0.3444], ["O", 0.3558, 0.8698, 0.544], ["O", 0.6546, 0.5036, 0.5425], ["N", 0.7011, 0.2344, 0.4856], ["O", 0.0485, 0.6574, 0.0832], ["Tb", 0.9835, 0.3687, 0.3247], ["Zr", 0.5848, 0.4747, 0.8564], ["N", 0.3959, 0.0532, 0.0964], ["Zr", 0.7877, 0.8828, 0.3154], ["O", 0.1767, 0.154, 0.0319], ["N", 0.4458, 0.3243, 0.5188], ["Zr", 0.2662, 0.8866, 0.3765], ["Zr", 0.8036, 0.7369, 0.8052], ["O", 0.1167, 0.6858, 0.5781], ["O", 0.1903, 0.3038, 0.2737], ["N", 0.6001, 0.0289, 0.9802], ["O", 0.1717, 0.457, 0.0529], ["O", 0.3661, 0.5842, 0.5775], ["Zr", 0.2088, 0.5776, 0.4537], ["O", 0.9281, 0.3892, 0.6817], ["Zr", 0.7628, 0.9569, 0.9919], ["Zr", 0.0071, 0.8313, 0.5848], ["O", 0.6146, 0.201, 0.1931], ["O", 0.7103, 0.8501, 0.4729], ["N", 0.9873, 0.828, 0.7737], ["N", 0.3327, 0.4798, 0.3585], ["Zr", 0.3139, 0.45, 0.7076], ["Zr", 0.7892, 0.3802, 0.559], ["O", 0.9631, 0.2549, 0.4832], ["N", 0.4191, 0.5862, 0.8388], ["O", 0.6128, 0.0315, 0.3518], ["Zr", 0.5633, 0.9861, 0.7843], ["O", 0.2036, 0.73, 0.3439], ["O", 0.1468, 0.9366, 0.525], ["N", 0.4359, 0.8681, 0.3038], ["O", 0.8632, 0.6899, 0.628], ["O", 0.7787, 0.0035, 0.1734], ["Zr", 0.4906, 0.7031, 0.2227], ["O", 0.8259, 0.5081, 0.0902], ["Zr", 0.4938, 0.4966, 0.4547], ["Zr", 0.2834, 0.3056, 0.4395], ["O", 0.0627, 0.9531, 0.9856], ["N", 0.9638, 0.1725, 0.2341], ["N", 0.6274, 0.344, 0.9819], ["Zr", 0.5104, 0.187, 0.9988], ["N", 0.1781, 0.4974, 0.8202], ["N", 0.9775, 0.3154, 0.9873], ["Tb", 0.3891, 0.7436, 0.7133], ["O", 0.1745, 0.0277, 0.7861], ["O", 0.5577, 0.6557, 0.3816], ["O", 0.8722, 0.4893, 0.4486], ["O", 0.4656, 0.1463, 0.8297], ["O", 0.5628, 0.3937, 0.3133], ["Tb", 0.0257, 0.5591, 0.6962], ["Zr", 0.9977, 0.1413, 0.0625], ["Zr", 0.5481, 0.2233, 0.3814], ["Zr", 0.9957, 0.0165, 0.8009], ["O", 0.71, 0.1352, 0.7394], ["N", 0.225, 0.7675, 0.9138], ["O", 0.3931, 0.9247, 0.7954], ["O", 0.6897, 0.6206, 0.8764], ["N", 0.1674, 0.4261, 0.5545], ["N", 0.6163, 0.8135, 0.1454], ["O", 0.3772, 0.3063, 0.0979], ["O", 0.5568, 0.8121, 0.6576], ["N", 0.5282, 0.0475, 0.5971], ["Zr", 0.541, 0.9796, 0.1843], ["Tb", 0.1667, 0.303, 0.9059], ["Tb", 0.0235, 0.704, 0.2665], ["Zr", 0.7883, 0.1604, 0.2769], ["N", 0.1791, 0.0069, 0.2754], ["O", 0.6954, 0.3811, 0.7358], ["O", 0.9382, 0.0078, 0.623], ["O", 0.9443, 0.6, 0.8672], ["N", 0.8205, 0.7106, 0.2657], ["O", 0.9553, 0.841, 0.4048], ["Tb", 0.7557, 0.6477, 0.462], ["Tb", 0.5544, 0.2443, 0.6747], ["N", 0.8754, 0.0847, 0.9339], ["O", 0.4583, 0.3723, 0.7769], ["Tb", 0.8271, 0.2646, 0.8455], ["Zr", 0.0755, 0.2785, 0.6263], ["Zr", 0.2937, 0.4359, 0.1817], ["Zr", 0.6673, 0.4, 0.154], ["O", 0.8481, 0.0406, 0.3968], ["O", 0.2415, 0.275, 0.7267], ["O", 0.6026, 0.5682, 0.1429], ["O", 0.7248, 0.8979, 0.8084]]}, "structure_after_r2scan": {"lattice_angstrom": [[11.474, 0.089, -0.058], [0.089, 11.549, -0.301], [-0.058, -0.301, 10.782]], "sites_fractional": [["Tb", 0.0314, 0.0613, 0.4123], ["Tb", 0.2594, 0.9606, 0.959], ["O", 0.3691, 0.593, 0.1319], ["Zr", 0.0372, 0.7865, 0.9298], ["O", 0.0441, 0.2049, 0.7962], ["O", 0.7994, 0.3498, 0.2503], ["N", 0.8448, 0.7978, 0.9847], ["Zr", 0.2683, 0.6105, 0.9651], ["O", 0.1679, 0.1733, 0.5199], ["Zr", 0.2736, 0.1271, 0.2097], ["Tb", 0.7573, 0.0659, 0.5756], ["O", 0.0706, 0.5368, 0.332], ["Zr", 0.5315, 0.9021, 0.4918], ["Zr", 0.7542, 0.6658, 0.0697], ["Tb", 0.2915, 0.0608, 0.6474], ["Zr", 0.0132, 0.4976, 0.9726], ["O", 0.369, 0.1577, 0.3742], ["O", 0.3605, 0.8979, 0.539], ["O", 0.659, 0.4809, 0.5202], ["N", 0.7013, 0.2302, 0.4606], ["O", 0.0692, 0.6525, 0.0613], ["Tb", 0.9808, 0.3666, 0.3338], ["Zr", 0.5726, 0.4969, 0.8843], ["N", 0.4034, 0.0467, 0.1059], ["Zr", 0.7891, 0.8645, 0.3031], ["O", 0.1834, 0.1415, 0.0392], ["N", 0.4475, 0.3291, 0.5348], ["Zr", 0.2669, 0.8802, 0.3712], ["Zr", 0.8027, 0.7471, 0.7914], ["O", 0.1248, 0.6923, 0.5905], ["O", 0.2026, 0.2964, 0.274], ["N", 0.601, 0.0151, 0.9787], ["O", 0.192, 0.4567, 0.0636], ["O", 0.3634, 0.5849, 0.5832], ["Zr", 0.2055, 0.5782, 0.4537], ["O", 0.9243, 0.3923, 0.7207], ["Zr", 0.7728, 0.9697, 0.9825], ["Zr", 0.0138, 0.8354, 0.5793], ["O", 0.6152, 0.1988, 0.1963], ["O", 0.7005, 0.8319, 0.4528], ["N", 0.9788, 0.8474, 0.7656], ["N", 0.3244, 0.469, 0.3711], ["Zr", 0.3125, 0.4554, 0.7192], ["Zr", 0.783, 0.3623, 0.5803], ["O", 0.9472, 0.2552, 0.502], ["N", 0.4052, 0.5955, 0.8436], ["O", 0.588, 0.0311, 0.3565], ["Zr", 0.5512, 0.966, 0.7849], ["O", 0.2051, 0.7224, 0.3427], ["O", 0.1488, 0.9333, 0.5225], ["N", 0.4381, 0.8522, 0.2978], ["O", 0.864, 0.7013, 0.6092], ["O", 0.756, 0.9969, 0.1755], ["Zr", 0.4997, 0.6966, 0.2188], ["O", 0.8375, 0.5023, 0.0192], ["Zr", 0.4878, 0.4931, 0.4632], ["Zr", 0.2771, 0.3067, 0.4549], ["O", 0.0522, 0.9587, 0.9837], ["N", 0.958, 0.1716, 0.2453], ["N", 0.6314, 0.3206, 0.979], ["Zr", 0.5122, 0.1763, 0.0063], ["N", 0.1685, 0.4917, 0.8318], ["N", 0.0061, 0.3231, 0.0083], ["Tb", 0.3617, 0.7494, 0.7196], ["O", 0.1767, 0.0238, 0.7886], ["O", 0.5611, 0.6323, 0.3734], ["O", 0.886, 0.4809, 0.4906], ["O", 0.4591, 0.1401, 0.8305], ["O", 0.5248, 0.386, 0.2912], ["Tb", 0.0021, 0.5571, 0.6589], ["Zr", 0.0062, 0.156, 0.0667], ["Zr", 0.539, 0.2179, 0.3812], ["Zr", 0.9995, 0.0313, 0.8018], ["O", 0.7565, 0.215, 0.7047], ["N", 0.2214, 0.7695, 0.908], ["O", 0.3837, 0.9252, 0.8053], ["O", 0.6818, 0.6463, 0.8693], ["N", 0.1571, 0.4286, 0.5577], ["N", 0.6282, 0.7956, 0.148], ["O", 0.3715, 0.2883, 0.0747], ["O", 0.541, 0.8135, 0.6612], ["N", 0.5561, 0.0485, 0.6155], ["Zr", 0.5493, 0.9636, 0.1778], ["Tb", 0.2053, 0.2923, 0.9234], ["Tb", 0.0265, 0.6969, 0.2546], ["Zr", 0.7832, 0.1584, 0.2832], ["N", 0.1797, 0.9953, 0.2674], ["O", 0.6729, 0.4174, 0.7501], ["O", 0.9482, 0.0173, 0.615], ["O", 0.9504, 0.6276, 0.8422], ["N", 0.8261, 0.686, 0.2535], ["O", 0.959, 0.8439, 0.3883], ["Tb", 0.7568, 0.627, 0.447], ["Tb", 0.5525, 0.255, 0.7038], ["N", 0.8714, 0.1081, 0.9388], ["O", 0.4451, 0.3793, 0.8161], ["Tb", 0.8228, 0.3017, 0.8811], ["Zr", 0.0697, 0.2854, 0.6421], ["Zr", 0.3174, 0.4255, 0.1843], ["Zr", 0.6558, 0.3882, 0.1556], ["O", 0.8362, 0.0297, 0.3936], ["O", 0.2551, 0.2748, 0.718], ["O", 0.6045, 0.5496, 0.0887], ["O", 0.7337, 0.9143, 0.7881]]}, "run_times": ["r²SCAN and HSE06 on the channel's crystal in our DFT code (4 atoms): 11 s on 16 vCPUs (Intel Xeon).", "melt, quench and vibrations of the glass with PET-MAD, 6 runs (104 atoms): 950 to 2,452 s each on 4 vCPUs (AMD EPYC, Intel Xeon).", "r²SCAN relaxation of the glass in our DFT code, 6 runs (104 atoms): 318 to 1,176 s each on 16 vCPUs (Intel Xeon).", "levels of the glass in our DFT code, once with HSE06 and twice with dielectric-dependent PBE0, 6 runs (104 atoms): 382 to 788 s each on 16 vCPUs (Intel Xeon).", "melt and quench of the insulator on the channel with PET-MAD, 10 runs (280 atoms): 781 to 2,419 s each on 16 vCPUs (AMD EPYC, Intel Xeon).", "r²SCAN relaxation of the stack in our DFT code, 10 runs (370 atoms): 454 to 1,360 s each on 16 vCPUs (Intel Xeon)."]}